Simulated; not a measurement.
{"formula": "PbP2O6", "space_group": "P2_1/c", "property": "refractive index and optical absorption", "method": {"name": "r²SCAN by independent particles, moved to HSE06's gap, without excitons, local fields, phonons or spin–orbit coupling", "program": "dft", "known_error": "In our tests on 54 crystals with direct gaps over 1.2 eV, it missed the refractive index measured below the gap by 3% on average, while Abbe numbers were about a quarter too high, and absorption near the edge was often only half the measured."}, "notes": ["If p, d or f levels of Pb form a band edge, spin–orbit coupling mixes them, which can brighten a weak or forbidden transition, though not one that parity forbids, and can shrink the spread between polarisations.", "The onsets share the error of HSE06's gap. In our tests on 56 compounds of Tl, Pb or Bi, HSE06 without spin–orbit coupling missed the measured gap by 0.5 eV on average, and was usually too wide.", "Coordinates of k are in the reciprocal axes of the conventional cell.", "The remaining notes are on the crystal's structure and ground state.", "The gap in r²SCAN is typically 20 to 30% too narrow, by our tests.", "With spin–orbit coupling a gap in r²SCAN is usually too narrow, so it needn't be nearer the real one than the gap without."], "caution": "Some of these results are doubtful; see the notes after them.", "structure": {"cell": {"a": 7.318, "b": 8.03, "c": 17.418, "beta": 91.26}, "sites": [["Pb", "4e", 0.019, 0.1456, 0.3242], ["Pb", "4e", 0.4748, 0.6208, 0.1033], ["P", "4e", 0.1376, 0.197, 0.5409], ["P", "4e", 0.2356, 0.0169, 0.1417], ["P", "4e", 0.2506, 0.7157, 0.9106], ["P", "4e", 0.3708, 0.5151, 0.3079], ["O", "4e", 0.0729, 0.7493, 0.9592], ["O", "4e", 0.0766, 0.0564, 0.1903], ["O", "4e", 0.1709, 0.058, 0.5971], ["O", "4e", 0.1891, 0.1712, 0.4596], ["O", "4e", 0.2142, 0.6035, 0.8434], ["O", "4e", 0.2502, 0.6573, 0.612], ["O", "4e", 0.2398, 0.1369, 0.0686], ["O", "4e", 0.2916, 0.5988, 0.3833], ["O", "4e", 0.2969, 0.5945, 0.2364], ["O", "4e", 0.3486, 0.168, 0.8181], ["O", "4e", 0.4023, 0.6643, 0.9646], ["O", "4e", 0.4176, 0.0687, 0.1879]], "relaxed_in": "r²SCAN", "starting_structure": "a measured one from the Crystallography Open Database"}, "values": {"refractive_index_at_long_wavelengths": 1.73, "electronic_permittivity": 3.01, "refractive_index_at_589_nm": 1.76, "birefringence_at_long_wavelengths": 0.006, "birefringence_at_589_nm": 0.006, "abbe_number": 47, "onset_of_direct_absorption_at_1_per_μm_eV": 6.25, "onset_above_band_gap_eV": 0.35, "onset_of_direct_absorption_at_10_per_μm_eV": 6.53, "direct_absorption_at_589_nm_per_μm": 0, "efficiency_of_an_ideal_solar_cell_0.5_μm_thick_by_direct_absorption_percent": 0.0}, "measured": ["Measured on Pb(PO3)2 (amorphous): refractive index 1.772 (at 546.06 nm, melt-quenched glass)."], "ground_state": {"method": "r²SCAN", "program": "dft", "energy_above_hull_meV_per_atom": 0, "magnetic_order": "none"}, "notes_on_the_results": {"notes": ["Every transition is moved up by 0.87 eV, which makes the least direct gap 5.91 eV, as in HSE06. That is also its band gap, to within 0.02 eV.", "The transition across r²SCAN's least direct gap, at a point near k = (0, 0.43, 0), is weak: its Kane energy 2|p|²/m is 0.08 eV, as a mean over polarisations. That is summed over the 2 transitions within about 0.03 eV of the lowest. The first transition at that point whose mean Kane energy is 1 eV or more lies 0.57 eV higher.", "Direct absorption that is under 1 per μm, but can still matter in a thick piece, begins at the least direct gap of 5.91 eV.", "Some polarisation reaches 1 per μm at 6.17 eV, and at 6.32 eV all of them do, a spread of 0.15 eV. The first polarisation lies along b and the last at 25° from c, 90° apart.", "Up to 13 eV, the mean ε₂, smoothed by 0.1 eV, has peaks of 3.2 at 7.8 eV, 3.2 at 8.8 eV and 3.0 at 11.7 eV.", "Spin–orbit coupling, which is left out, narrows the least direct gap by 0.43 eV, and may move the onsets by as much.", "The remaining notes are on the crystal's structure and ground state.", "The ground state's band edges weren't searched for again with spin–orbit coupling, so its gap with that may be too wide."]}, "run_times": {"this_property": ["HSE06 single point with band energies (72 atoms, 9 k-points, bands at 8 k-points): 86 s on 32 vCPUs (Intel Xeon).", "r²SCAN single point with independent-particle optics (72 atoms, 18 k-points, 456 bands, k·p interpolation between the k-points): 3.7 min on 16 vCPUs (Intel Xeon).", "r²SCAN single point with independent-particle optics (72 atoms, 18 k-points, 1 k-point for the optics, 136 empty bands): 58 s on 16 vCPUs (Intel Xeon).", "Together these used 2.0 vCPU-hours."]}}